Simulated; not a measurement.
{"formula": "Mn2GaC", "space_group": "R-3m", "property": "magnetocrystalline anisotropy and orbital moments", "method": {"name": "r²SCAN with spin–orbit coupling, in the projected form, by second variation, summed by tetrahedra", "program": "dft", "known_error": "On 20 ferromagnetic metals in our tests, given their measured structures and orders, it had the measured easy direction for 16 and the anisotropy constant within a factor of two for 10, but another order can reverse its sign. r²SCAN has no unique form for spins that can tilt. On 60 random magnets with small cells, in the DFT code but with smearing, older PAW data and coarser k-meshes, the spin–orbit part in its multicollinear form, which we trust less, differed from the projected form's by a median of 21%, and had the other sign for 6. In the projected form, second variation came within 10% of self-consistent runs for 56 of the 58 of those that had both."}, "notes": ["The anisotropy is for 0 K, and includes the dipolar energy. We haven't tested the orbital moments against measurements.", "The remaining notes are on the crystal's structure and ground state.", "r²SCAN can give a metal moments that are too large, or that the real one lacks, and can choose the wrong order."], "caution": "The crystal's structure or ground state is in some doubt; see the notes after the results.", "values": {"anisotropy_constant_MJ_per_m3": -0.58, "anisotropy_energy_meV_per_magnetic_atom": -0.082, "easy_plane_at_right_angles_to": "c", "direction_is_clear_of_the_k_point_error": true, "orbital_moments_μB": {"spins along c": {"Mn": 0.017}, "spins along a": {"Mn": 0.028}}}, "structure": {"cell": {"a": 2.871, "c": 19.019}, "sites": [["Mn", "6c", 0, 0, 0.2232], ["Ga", "3a", 0, 0, 0], ["C", "3b", 0, 0, 0.5]], "relaxed_in": "r²SCAN", "starting_structure": "a calculated one from the Alexandria database"}, "ground_state": {"method": "r²SCAN", "program": "dft", "energy_above_hull_meV_per_atom": 28, "magnetic_order": "antiferromagnetic"}, "notes_on_the_results": {"notes": ["In the calculated order, spins are parallel out to 3.95 Å, and opposed in all of the Mn–Mn pairs at 4.50 Å and in none at 4.88 Å. The real crystal's pattern can be another.", "Spin–orbit coupling is added to the collinear state by second variation. In r²SCAN the spin moments within atomic spheres are Mn ±2.36, C ±0.27 μB.", "The spins lie in the plane at right angles to c. Along c they cost 0.082 meV per magnetic atom more, so K = −0.58 MJ/m³, to within about 0.02 from the k-points and how they are summed.", "In meV per magnetic atom, the energy along a less that along c is made of +0.040 from spin–orbit coupling in second variation with smearing, −0.006 from removing the smearing and −0.116 from the dipolar fields between the atoms (without a sample's shape). Half the change in each element's spin–orbit energy is Mn +0.028, Ga +0.012, C +0.000. That splits what two elements cause together equally between them, and would add up to the first part if second order were exact.", "Orbital moments are means over a site's atoms, projected on orthogonalised (Löwdin) atomic orbitals, in second variation, and positive where parallel to the atom's spin.", "The dipolar part is summed over the spin density of the run without spin–orbit coupling. It leaves out each atom's field on itself, taking an atom to be all the points that lie nearest to it. With touching spheres as the atoms, it would be −0.115 meV per magnetic atom, in place of −0.116.", "In its projected form, r²SCAN sees the spin density only along the direction that is being tested, so a tilt of the spins away from that direction has no exchange field.", "The finest k-mesh has 3,872 points. The directions' energies are summed on it by tetrahedra, which have no smearing but converge more slowly with the k-mesh. The density, the spin and orbital moments and the elements' shares have a Gaussian smearing of 0.1 eV. The PAW data and the cutoff, of 528 eV, are the defaults of the DFT code.", "The remaining notes are on the crystal's structure and ground state.", "The crystal lies 28 meV per atom above another structure of this formula, one built by analogy with a form of Cr₂GaC, in space group P6_3/mmc."]}, "run_times": {"this_property": ["r²SCAN single point (8 atoms, 484 k-points, spin-polarised): 8 s on 4 vCPUs (Intel Xeon).", "NumPy and SciPy, dipolar sum over the spin density: 2 s on 4 vCPUs (Intel Xeon).", "r²SCAN single point with force-theorem magnetic anisotropy, continued from the converged state, 2 runs (8 atoms, 484 k-points, spin-polarised): 30 s and 97 s (3,872-point k-mesh for the non-self-consistent bands) on 4 vCPUs (Intel Xeon).", "Together these used 9.1 vCPU-minutes."]}}